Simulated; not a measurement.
{"formula": "LaRu4Sb12", "space_group": "Im-3", "property": "the elastic constants, and the bulk, shear and Young's moduli, in HSE06+D3", "method": {"name": "small strains in HSE06, starting from the crystal as relaxed in HSE06+D3", "program": "dft", "run_in": "HSE06+D3", "as_run": ["The DFT code strained the relaxed crystal in HSE06+D3. Its stresses are corrected for a coarse k-mesh by runs of r²SCAN+rVV10. r²SCAN has next to no gap there, so that correction is rough. In our tests on six metals, a third fewer k-points along each axis of the coarse mesh moved the bulk modulus by up to 1% and the shear modulus by up to 17%."], "by_quantity": ["elastic constant C₁₁, elastic constant C₁₂, elastic constant C₁₃, elastic constant C₃₃, elastic constant C₄₄, elastic constant C₆₆, isotropic Poisson's ratio, isotropic shear modulus, isotropic Young's modulus: HSE06+D3; perhaps far from converged in the k-mesh"], "in_general": "The crystal is relaxed in HSE06, with D3 dispersion if its ground state is in HSE06+D3 or has layers, chains or molecules, and strained slightly along each independent direction, in its magnetic order. Each cell's atoms are relaxed on a coarse k-mesh, and r²SCAN's change of stress on a fine one corrects for that, except in magnetic, correlated or nearly gapless insulators. The moduli are Hill's means at 0 K. The DFT code relaxes the crystal and each strained cell's atoms, and gives the stresses. Our own scripts combine them and fit the constants.", "caveats": ["A hybrid's shear constants of a metal may be far from converged on this k-mesh, and any instability may be the mesh's. In one test in PBE0, C₁₁ − C₁₂ ran from −29 to +86 GPa over five meshes.", "Those differ slightly, which adds to the error of any difference between the runs, and can by itself fail a check."]}, "values": {"bulk_modulus_in_HSE06+D3_in_GPa": 126, "shear_modulus_in_HSE06+D3_in_GPa": 63, "Young's_modulus_in_HSE06+D3_in_GPa": 161}, "structure": {"cell": {"a": 9.133}, "sites": [["La", "2a", 0, 0, 0], ["Ru", "8c", 0.25, 0.25, 0.25], ["Sb", "24g", 0, 0.1579, 0.3427]], "relaxed_in": "HSE06+D3", "starting_structure": "a calculated one from the Materials Project"}, "notes_on_the_results": {"notes": ["The DFT code strained the relaxed crystal in HSE06+D3. Its stresses are corrected for a coarse k-mesh by runs of r²SCAN+rVV10. r²SCAN has next to no gap there, so that correction is rough. In our tests on six metals, a third fewer k-points along each axis of the coarse mesh moved the bulk modulus by up to 1% and the shear modulus by up to 17%.", "Elastic constants in GPa (atoms relaxed under strains of about 2%): C₁₁ = 249, C₁₂ = 64.4, C₄₄ = 48.3.", "A polycrystal, by Hill's mean: bulk modulus 126 GPa, shear modulus 62.7 GPa, Young's modulus 161 GPa, Poisson's ratio 0.29.", "Held at HSE06+D3's lattice and not its own, and with its atoms relaxed, r²SCAN+rVV10 gives a bulk modulus of 140 GPa and a shear modulus of 62.9 GPa."]}, "run_times": {"this_calculation": ["r²SCAN+rVV10 relaxation in a fixed cell for the elastic constants, 3 runs (17 atoms, 8×8×8 k-mesh): from 54 s (3 steps) to 3.9 min (5 steps) on 16 vCPUs (AMD EPYC), summing to 7.8 min.", "HSE06+D3 relaxation in a fixed cell for the elastic constants, 2 runs (17 atoms, 3×3×3 k-mesh, 4 steps): 8.5 to 8.6 min each on 16 vCPUs.", "r²SCAN+rVV10 single point for the elastic constants, 2 runs (17 atoms, 3×3×3 k-mesh): 10 s each on 4 vCPUs (Intel Xeon).", "r²SCAN+rVV10 single point for the elastic constants, 2 runs (17 atoms, 8×8×8 k-mesh): 38 to 45 s each on 16 vCPUs (AMD EPYC).", "Together these used 7.0 vCPU-hours."]}}